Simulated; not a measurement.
{"formula": "KSbClF3", "space_group": "Pbca", "property": "dielectric response", "method": {"name": "r²SCAN perturbation theory, at 0 K", "program": "dft", "known_error": "In our tests against measurements, in r²SCAN, electronic permittivities of main-group and closed-shell compounds were typically 4% too high (65 crystals), and static ones under 20 were 4% off (85, mostly measured at room temperature)."}, "notes": ["The indices and the reflectance, at normal incidence, hold well below the gap and above the vibrations, and the polarisability is by Clausius and Mossotti's relation. A single permittivity is a mean over directions, and the single index and the reflectance follow from the mean electronic permittivity. The principal indices are listed lowest first, and the birefringence is their spread.", "Tensors have x along a and y in the plane of a and b, and a Born tensor is that of the atom at its site's listed position, with a row for each direction of the field. An element's sites are numbered in the structure's order.", "The listed frequencies are harmonic, at Γ and transverse, with each degenerate set given once. Stability away from Γ wasn't calculated.", "The values leave out spin–orbit coupling.", "The remaining notes are on the crystal's structure and ground state.", "The gap of a halide in r²SCAN is typically 25 to 35% too narrow, by our tests.", "With spin–orbit coupling a gap in r²SCAN is usually too narrow, so it needn't be nearer the real one than the gap without."], "caution": "The crystal's structure or ground state is in some doubt; see the notes after the results.", "values": {"static_permittivity": 9.12, "electronic_permittivity": 2.73, "ionic_permittivity": 6.38, "refractive_index": 1.65, "principal_refractive_indices": [1.594, 1.674, 1.692], "birefringence": 0.098, "reflectance_below_the_gap": 0.061, "electronic_polarisability_Å3_per_formula_unit": 10.4, "static_permittivity_tensor": [[10.5, 0, 0], [0, 9.78, 0], [0, 0, 7.05]], "electronic_permittivity_tensor": [[2.8, 0, 0], [0, 2.86, 0], [0, 0, 2.54]], "born_charges_e": [{"site": "K", "mean": 1.28, "tensor": [[1.23, -0.09, 0.01], [-0.06, 1.21, 0.01], [0, -0.03, 1.4]]}, {"site": "Sb", "mean": 3.59, "tensor": [[3.79, -0.12, 0.44], [-0.21, 3.88, 0.39], [0.16, 0.2, 3.09]]}, {"site": "Cl", "mean": -1.42, "tensor": [[-1.53, -0.09, -0.07], [-0.1, -1.55, -0.19], [-0.09, -0.2, -1.18]]}, {"site": "F1", "mean": -1.17, "tensor": [[-0.87, -0.13, -0.02], [0.14, -2.02, -0.42], [0.08, -0.08, -0.63]]}, {"site": "F2", "mean": -1.16, "tensor": [[-1.98, 0.18, 0.34], [-0.1, -0.74, 0.07], [0.14, -0.01, -0.76]]}, {"site": "F3", "mean": -1.12, "tensor": [[-0.64, 0.08, -0.33], [0.07, -0.78, -0.32], [-0.09, -0.03, -1.93]]}], "infrared_active_frequencies_cm-1": [26, 43, 47, 61, 61, 76, 78, 78, 82, 86, 87, 101, 105, 107, 107, 114, 119, 121, 123, 127, 129, 132, 134, 140, 141, 143, 146, 150, 162, 163, 173, 174, 181, 232, 235, 236, 247, 248, 259, 292, 292, 293, 482, 486, 487, 509, 515, 518, 541, 547, 560], "permittivity_that_each_adds": [0.01, 0.4, 0.0, 0.4, 0.01, 0.31, 0.21, 0.0, 0.12, 0.0, 0.02, 0.32, 0.18, 0.52, 0.03, 0.94, 1.18, 0.07, 0.1, 0.01, 0.01, 0.01, 0.01, 0.01, 0.02, 0.38, 0.11, 0.11, 0.03, 0.03, 0.04, 0.08, 0.01, 0.05, 0.01, 0.04, 0.04, 0.01, 0.02, 0.04, 0.03, 0.01, 0.14, 0.01, 0.12, 0.03, 0.03, 0.04, 0.07, 0.01, 0.0], "other_optical_frequencies_cm-1": [38, 38, 40, 42, 44, 46, 51, 51, 58, 61, 63, 64, 66, 68, 68, 73, 77, 85, 86, 90, 90, 90, 92, 94, 100, 100, 106, 106, 107, 109, 109, 111, 113, 115, 117, 118, 119, 120, 122, 127, 128, 133, 134, 135, 136, 145, 147, 148, 151, 152, 160, 167, 168, 169, 170, 172, 174, 176, 180, 187, 233, 235, 236, 243, 244, 253, 261, 262, 263, 264, 291, 292, 292, 293, 295, 484, 484, 487, 489, 490, 493, 503, 512, 513, 513, 550, 551, 551, 557, 570], "highest_polar_longitudinal_frequency_cm-1": 575}, "structure": {"cell": {"a": 7.997, "b": 8.076, "c": 14.715}, "sites": [["K", "8c", 0.1814, 0.1964, 0.059], ["Sb", "8c", 0.1287, 0.0036, 0.3246], ["Cl", "8c", 0.0165, 0.1304, 0.8554], ["F", "8c", 0.1096, 0.7332, 0.8535], ["F", "8c", 0.1131, 0.4972, 0.1505], ["F", "8c", 0.1629, 0.0342, 0.4553]], "relaxed_in": "r²SCAN", "starting_structure": "a calculated one from the Materials Project"}, "ground_state": {"method": "r²SCAN", "program": "dft", "energy_above_hull_meV_per_atom": 0, "magnetic_order": "none"}, "notes_on_the_results": {"notes": ["Of the 6.38 that the ions add to the mean permittivity, 1.18 comes from the vibration at 119 cm⁻¹ (kinetic energy 77% Cl and 10% K), 0.94 from that at 114 cm⁻¹ (69% Cl, 13% K and 11% F) and 0.52 from that at 107 cm⁻¹ (43% K, 41% Cl and 14% F). The lowest vibration that adds 0.1 or more is at 43 cm⁻¹ (49% F, 24% Sb and 19% K), and adds 0.40. The polar vibrations' mean frequency, weighted by what each adds and taken over inverse squares, is 92 cm⁻¹.", "The lowest optical vibration's kinetic energy is 42% Sb, 28% F, 18% K and 13% Cl, and the highest one's 84% F and 15% Sb.", "The structure's symmetry forbids piezoelectricity.", "The remaining notes are on the crystal's structure and ground state.", "The ground state's band edges weren't searched for again with spin–orbit coupling, so its gap with that may be too wide."]}, "run_times": {"this_property": ["r²SCAN DFPT Γ-point phonons, permittivity and Born charges with their ground state (48 atoms, 18 k-points, further k-points of its own for the field's response): 6.3 min on 16 vCPUs (Intel Xeon)."]}}